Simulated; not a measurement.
{"formula": "VPd15Zn4", "space_group": "P4/mmm", "property": "relaxed structure and formation energy", "method": {"name": "r²SCAN", "program": "dft", "known_error": "On magnetic metals in our tests, it missed measured formation enthalpies by 0.08 eV per atom and volumes by 2% on average. Its competing phases and elements may have used any of our builds. Put on one zero, their energies agreed within 0.13 meV per atom in nine of ten, but about one magnetic run in fifty ended in another state."}, "notes": ["A learned potential took the relaxation's first steps, and DFT finished it. No distortion of lower symmetry was looked for, except any that an order of spins or orbitals brings, so the crystal may be unstable against one.", "The hull is built from a list of measured and predicted phases of these elements, in the same method. Most of those were relaxed by a learned potential and then loosely by DFT, which in a few left the potential's cell as it was.", "In our tests the cohesive energies of 22 transition metals missed by 0.4 eV per atom on average, and a compound carries its elements' errors in proportion.", "The states at the Fermi level are averaged over about 0.1 eV.", "A label such as Pd1 counts that element's sites, in the structure's order.", "The formation energy is relative to bcc V, fcc Pd (ferromagnetic in r²SCAN, unlike the real metal; the moments lower that metal by about 10 meV per Pd atom) and hcp Zn.", "Our list of phases has no other structure of this formula, so none was compared.", "r²SCAN can give a metal moments that are too large, or that the real one lacks, and can choose the wrong order."], "values": {"formation_energy_eV_per_atom": -0.32, "energy_above_hull_meV_per_atom": 42, "cohesive_energy_eV_per_atom": 3.92, "band_gap_eV": 0.0, "states_at_fermi_level_per_eV_per_atom": 0.95, "unenhanced_sommerfeld_coefficient_mJ_per_K2_per_mol_of_atoms": 2.25, "density_g_per_cm3": 10.92, "volume_Å3_per_atom": 14.51, "magnetic_order": "antiferromagnetic", "kind_of_order_is_decided_in_this_method": true, "net_moment_μB_per_formula_unit": 0.0, "dimensions_of_bonding": 3, "is_polar": false, "nearest_neighbours_Å": {"Pd–Pd": 2.71, "V–Pd": 2.71, "Pd–Zn": 2.72}, "neighbours": {"V": "12 Pd (8 at 2.71 and 4 at 2.73 Å) [cuboctahedron]", "Pd1": "8 Pd at 2.71 Å and 4 V at 2.73 Å [cuboctahedron]", "Pd2, Pd3, Pd4 and Pd6": "8 Pd at 2.73 to 2.76 Å and 4 Zn at 2.72 to 2.75 Å [cuboctahedron]", "Pd5": "2 V at 2.71 Å, 8 Pd (2 at 2.71, 4 at 2.73 and 2 at 2.75 Å) and 2 Zn at 2.79 Å [cuboctahedron]", "Zn1 and Zn2": "12 Pd at 2.72 to 2.79 Å [cuboctahedron]"}, "shortest_distances_of_other_pairs_Å": {"Zn–Zn": 3.85, "V–V": 3.86, "V–Zn": 3.92}, "lowest_mixture_of_other_formulas": [{"formula": "Pd2Zn", "space_group": "Pnma", "share_of_atoms": 0.6, "formation_energy_eV_per_atom": -0.48, "structure_is_from": "the Materials Project"}, {"formula": "VPd8", "space_group": "I4/mmm", "share_of_atoms": 0.3, "formation_energy_eV_per_atom": -0.173, "structure_is_by_analogy": true}, {"formula": "VPd5", "space_group": "Cmmm", "share_of_atoms": 0.1, "formation_energy_eV_per_atom": -0.224, "structure_is_from": "Alexandria"}], "energy_above_that_mixture_meV_per_atom": 42}, "structure": {"cell": {"a": 3.861, "c": 19.461}, "sites": [["V", "1a", 0, 0, 0], ["Pd", "1c", 0.5, 0.5, 0], ["Pd", "2e", 0, 0.5, 0.5], ["Pd", "2h", 0.5, 0.5, 0.1988], ["Pd", "2h", 0.5, 0.5, 0.4001], ["Pd", "4i", 0, 0.5, 0.0981], ["Pd", "4i", 0, 0.5, 0.2999], ["Zn", "2g", 0, 0, 0.2017], ["Zn", "2g", 0, 0, 0.3995]], "relaxed_in": "r²SCAN", "before_relaxation": {"source": "a calculated one from the Alexandria database", "space_group": "P4/mmm", "cell": {"a": 3.907, "c": 19.557}, "sites": [["V", "1a", 0, 0, 0], ["Pd", "1c", 0.5, 0.5, 0], ["Pd", "2e", 0, 0.5, 0.5], ["Pd", "2h", 0.5, 0.5, 0.1978], ["Pd", "2h", 0.5, 0.5, 0.4001], ["Pd", "4i", 0, 0.5, 0.0964], ["Pd", "4i", 0, 0.5, 0.2994], ["Zn", "2g", 0, 0, 0.2006], ["Zn", "2g", 0, 0, 0.3992]]}}, "run_times": {"relaxation_and_ground_state": ["The learned potential PET-OMat, first guess at the structure, which DFT may not use (20 atoms): 7 s on 4 vCPUs (AMD EPYC).", "r²SCAN single point, 3 runs (20 atoms): from 26 s (144 k-points, light settings) to 70 s (36 k-points, spin-polarised) on 4 vCPUs (Intel Xeon), summing to 2.3 min.", "r²SCAN single point, 12 runs (spin-polarised): from 13 s (20 atoms, 196 k-points, light settings) to 2.9 min (40 atoms, 256 k-points) on 16 vCPUs, summing to 11 min.", "r²SCAN relaxation, 4 runs (spin-polarised): from 17 s (20 atoms, 128 k-points, 5 steps) to 1.7 min (40 atoms, 81 k-points, 4 steps) on 16 vCPUs, summing to 3.3 min.", "r²SCAN single point with band energies (40 atoms, 256 k-points, bands at 60 k-points, spin-polarised): 4.5 min on 16 vCPUs (Intel Xeon).", "Together these used 5.2 vCPU-hours."]}}